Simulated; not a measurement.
{"material": "amorphous Al₆₆Zr₃₄ oxide", "nominal_atomic_percent": {"Al": 24.72, "O": 62.55, "Zr": 12.73}, "how_its_cells_were_made": "The learned potential PET-MAD-S 1.6 cooled 6 melts of about 98 atoms (starting temperature 3300 to 4100 K) at 72 to 89 K/ps, with its pressure corrected to DFT's, to 45% of their starting temperature, and then to 300 K in a few ps. VASP, in r²SCAN+rVV10 without spin, then relaxed each glass's atoms and volume at 0 K. Springs kept the hot anions from pairing. So fast a quench leaves more disorder than a real glass has, and the composition may really crystallise or unmix.", "cell": "Number 2 of 6. One cell's values scatter about the glass's.", "atoms_in_the_cell": {"Al": 26, "O": 65, "Zr": 13}, "structure": {"method": "A learned potential's quench, last relaxed in r²SCAN+rVV10 by our DFT code.", "cubic_cell_side_angstrom": 10.575, "positions_angstrom": {"Al": [[0.93, 4.24, 8.77], [3.07, 2.92, 10.43], [4.71, 7.04, 10.05], [9.1, 6.86, 1.62], [0.01, 2.41, 0.91], [0.91, 9.48, 8.33], [7.07, 9.02, 2.86], [1.44, 8.19, 3.24], [5.7, 4.17, 0.91], [6.43, 10.02, 7.94], [10.32, 6.5, 7.86], [2.74, 8.71, 0.67], [4.88, 10.15, 1.1], [1.56, 5.79, 0.25], [10.26, 9.7, 1.64], [1.85, 0.5, 0.12], [7.33, 5.47, 9.35], [3.43, 6.02, 4.79], [3.7, 9.2, 6.39], [8.94, 10.5, 3.99], [3.72, 1.64, 8.03], [4.39, 1.54, 5.23], [4.04, 9.06, 3.83], [3.74, 6.3, 1.94], [3.73, 4.79, 7.73], [7.38, 1.69, 5.75]], "O": [[7.93, 1.85, 9.26], [10.39, 0.23, 8.57], [7.37, 7.37, 2.45], [3.37, 7.96, 2.5], [10.16, 8.24, 8.13], [1.55, 1.97, 4.18], [0.15, 6.07, 1.25], [6.36, 7.01, 9.18], [6.58, 3.99, 9.97], [3.17, 10.48, 1.17], [9.92, 6.53, 6.12], [2.03, 9.58, 6.9], [4.24, 2.21, 3.66], [7.48, 4.16, 4.68], [7.31, 9.76, 9.57], [8.78, 2.28, 1.32], [7.7, 9.26, 4.47], [10.1, 4.17, 4.77], [8.87, 5.44, 2.86], [0.25, 1.67, 6.41], [8.15, 2.86, 6.87], [4.35, 3.29, 8.49], [4.16, 6.3, 8.5], [10.26, 4.12, 7.42], [2.9, 6.95, 0.24], [7.22, 6.6, 5.49], [10.25, 7.56, 3.24], [1.87, 2.21, 1.05], [5.1, 5.87, 0.83], [2.26, 4.36, 9.98], [0.11, 3.51, 2.35], [1.89, 9.48, 9.78], [2.28, 9.46, 4.17], [4.14, 7.8, 5.28], [1.86, 6.75, 4.24], [4.35, 5.43, 6.2], [7.45, 8.4, 7.4], [5.76, 2.27, 6.04], [8.3, 1.56, 4.27], [5.41, 9.54, 2.73], [5.99, 0.87, 0.8], [2.66, 1.51, 9.4], [8.66, 6.08, 8.27], [0.01, 2.97, 9.71], [0.06, 0.57, 0.64], [8.28, 10.17, 2.19], [5.0, 8.89, 7.54], [4.42, 10.33, 5.18], [2.36, 5.13, 2.0], [4.25, 3.22, 1.07], [8.2, 6.31, 0.12], [9.88, 9.87, 5.56], [3.05, 1.72, 6.41], [6.78, 4.08, 2.28], [5.3, 0.9, 8.34], [4.65, 5.82, 3.46], [7.5, 0.4, 6.89], [2.11, 4.25, 7.38], [6.67, 4.87, 7.6], [4.62, 8.71, 0.1], [2.38, 4.4, 4.48], [10.54, 10.49, 3.28], [9.33, 8.5, 0.62], [0.73, 5.98, 9.15], [1.21, 8.81, 1.61]], "Zr": [[5.7, 6.92, 7.09], [6.74, 5.71, 3.53], [1.09, 0.23, 5.11], [2.74, 3.06, 2.83], [6.41, 2.75, 8.19], [8.69, 3.37, 3.07], [8.76, 8.25, 5.93], [0.46, 5.5, 3.26], [7.82, 0.71, 0.38], [8.49, 4.87, 6.29], [8.36, 8.02, 9.46], [1.14, 3.36, 5.78], [9.67, 1.93, 8.12]]}}, "density": {"method": "The volume that VASP's r²SCAN+rVV10 gave after the learned potential's quench.", "known_error": "It was 4% from the measured density (root mean square) in 45 oxide glasses and dense films.", "g_per_cm3": 4.11}, "thermal_conductivity": {"method": "Calculated by the harmonic theory of Allen and Feldman, in r²SCAN+rVV10 without spin, by our plane-wave PAW DFT code. That relaxed the cell's atoms again at its volume, to 0.003 eV/Å, and found its force constants by perturbation theory, at 500 eV and Γ. They were interpolated to 4×4×4 wavevectors, with the long-ranged forces of the Born charges. A mode's diffusivity sums its couplings to the others by the heat flux, and we gave that sum's delta function a Gaussian's standard deviation of 1.4 meV, which is four spacings of the lower half of the modes. The modes have Bose–Einstein statistics, and the structure is frozen at every temperature. Anharmonicity, the long free paths of sound waves, any electrons' heat and a film's interfaces are left out.", "known_error": "It usually reads low, and it failed its check on films. For about 55 bulk oxide glasses at room temperature, it gave a median 0.8 of the measured value, and 0.65 to 1.1 for eight in ten. About a quarter of those were measured as diffusivities, which we multiplied by our own heat capacities. For 19 oxide and nitride films the median was 0.8 too, but that range was 0.5 to 1.6, and it predicted the changes between one laboratory's films no better than assuming none. In–Zn and In–Ga–Zn oxides read 0.45 to 0.75, and no oxide of Hf or Zr could be checked. Other temperatures are nearly unchecked, and the cold values can be much lower still, as Si₃N₄'s was at 100 K.", "at_300_k_w_per_m_k": 1.18, "along_x_y_and_z_at_300_k_w_per_m_k": [1.14, 1.19, 1.21], "by_temperature_w_per_m_k": {"100 K": 0.472, "150 K": 0.727, "200 K": 0.924, "250 K": 1.07, "300 K": 1.18, "400 K": 1.32, "500 K": 1.4, "600 K": 1.44}}, "dielectric_response": {"method": "Perturbation theory in r²SCAN+rVV10 by our DFT code, on a shifted 2×2×2 mesh, with the ions' part from the harmonic modes at Γ. One soft mode can dominate that part in a cell.", "known_error": "These weren't themselves checked against measurements. In 356 oxide cells both constants were a median 2% above those of a method in VASP, whose static constant erred by about 25% against measured oxides. That one was 1.6 to 1.8 times too high for five of nine films with much La or Zr, and only 0.4 to 0.6 of the four highest measured constants, those of Nb₂O₅, SrTa₂O₆, LaLuO₃ and a bismuth borate.", "electronic_dielectric_constant": 3.51, "static_dielectric_constant": 13.1, "mean_born_charges_e": {"Al": 2.88, "O": -2.1, "Zr": 4.71}}, "run_times": ["r²SCAN+rVV10 relaxation, perturbation theory with a field and Allen–Feldman sums in our DFT code (104 atoms): 421 s on 16 vCPUs (AMD EPYC)."]}